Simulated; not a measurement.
{"formula": "Cr4InGaC2", "space_group": "P-6m2", "property": "relaxed structure and formation energy", "method": {"name": "r²SCAN", "program": "dft", "known_error": "On magnetic metals in our tests, it missed measured formation enthalpies by 0.08 eV per atom and volumes by 2% on average. Its competing phases and elements may have used any of our builds. Put on one zero, their energies agreed within 0.13 meV per atom in nine of ten, but about one magnetic run in fifty ended in another state."}, "notes": ["A learned potential took the relaxation's first steps, and DFT finished it. No distortion of lower symmetry was looked for, except any that an order of spins or orbitals brings, so the crystal may be unstable against one.", "In our tests the cohesive energies of 22 transition metals missed by 0.4 eV per atom on average, and a compound carries its elements' errors in proportion.", "The states at the Fermi level are averaged over about 0.1 eV.", "A label such as Cr1 counts that element's sites, in the structure's order.", "Our list of phases has no other structure of this formula, so none was compared.", "r²SCAN puts the magnetic metals Cr, Fe and Co too low in energy beside many of their compounds, so one that has been made can seem unstable, most of all where that element is among its competing phases. In our tests, the formation energies of CoSb, Co₂P, Zr₂Co, HfCo₂, FeGe, FeSi and Cr₃Si lay about 0.1 to 0.2 eV per atom above measured ones, but those of Pt's alloys with Cr or Fe (CrPt₃, FePt, FePt₃ and Fe₃Pt) lay about as far below.", "r²SCAN can give a metal moments that are too large, or that the real one lacks, and can choose the wrong order."], "values": {"formation_energy_eV_per_atom": -0.05, "energy_above_hull_meV_per_atom": 9, "cohesive_energy_eV_per_atom": 4.35, "band_gap_eV": 0.0, "states_at_fermi_level_per_eV_per_atom": 0.43, "unenhanced_sommerfeld_coefficient_mJ_per_K2_per_mol_of_atoms": 1.01, "density_g_per_cm3": 6.82, "volume_Å3_per_atom": 12.67, "magnetic_order": "ferrimagnetic", "kind_of_order_is_decided_in_this_method": true, "net_moment_μB_per_formula_unit": 0.43, "dimensions_of_bonding": 3, "is_polar": false, "nearest_neighbours_Å": {"Cr–C": 2.01, "Cr–Ga": 2.7, "Cr–In": 2.91}, "neighbours": {"Cr1": "3 C at 2.02 Å, 9 Cr (3 at 2.68 and 6 at 3.02 Å) and 3 Ga at 2.70 Å", "Cr2": "3 C at 2.01 Å, 9 Cr (3 at 2.68 and 6 at 3.02 Å) and 3 In at 2.91 Å", "In": "6 Cr at 2.91 Å and 6 In at 3.02 Å [anticuboctahedron]", "Ga": "6 Cr at 2.70 Å and 6 Ga at 3.02 Å [anticuboctahedron]", "C": "6 Cr (3 at 2.01 and 3 at 2.02 Å) [CCr₆ octahedron, angles 83 to 97°]"}, "lowest_mixture_of_other_formulas": [{"formula": "Cr2GaC", "space_group": "P6_3/mmc", "share_of_atoms": 0.5, "formation_energy_eV_per_atom": -0.105, "structure_is_from": "the Materials Project"}, {"formula": "Cr2InC", "space_group": "P6_3/mmc", "share_of_atoms": 0.5, "formation_energy_eV_per_atom": -0.013, "structure_is_by_analogy": true}], "energy_above_that_mixture_meV_per_atom": 9}, "structure": {"cell": {"a": 3.021, "c": 12.828}, "sites": [["Cr", "2g", 0, 0, 0.3394], ["Cr", "2h", "1/3", "2/3", 0.1812], ["In", "1a", 0, 0, 0], ["Ga", "1d", "1/3", "2/3", 0.5], ["C", "2i", "2/3", "1/3", 0.2595]], "relaxed_in": "r²SCAN", "before_relaxation": {"source": "a calculated one from the Open Quantum Materials Database", "space_group": "P-6m2", "cell": {"a": 2.928, "c": 12.798}, "sites": [["Cr", "2g", 0, 0, 0.3408], ["Cr", "2h", "1/3", "2/3", 0.1809], ["In", "1a", 0, 0, 0], ["Ga", "1d", "1/3", "2/3", 0.5], ["C", "2i", "2/3", "1/3", 0.2597]]}}, "notes_on_the_results": {"notes": ["The hull is built from a list of measured and predicted phases of these elements, in the same method. Most of those were relaxed by a learned potential and then loosely by DFT, which in a few left the potential's cell as it was. Where a further search of such a phase's structure and magnetic order ended lower and lowers the hull, that result counts.", "Through its 3 C, each Cr shares edges with 3 Cr, and corners with 9 Cr (Cr–C–Cr 97 to 180°). That count leaves out In and Ga.", "The formation energy is relative to antiferromagnetic bcc Cr, tetragonal In, α-Ga and graphite."]}, "run_times": {"relaxation_and_ground_state": ["The learned potential PET-OMat, first guess at the structure, which DFT may not use (8 atoms): 9 s on 4 vCPUs (AMD EPYC).", "r²SCAN single point, 22 runs: from 11 s (8 atoms, 432 k-points, light settings) to 56 s (8 atoms, 1,156 k-points, spin-polarised) on 4 vCPUs (Intel Xeon), summing to 10 min.", "r²SCAN single point, 10 runs (16 atoms, spin-polarised): from 10 s (216 k-points, light settings) to 31 s (288 k-points, light settings) on 16 vCPUs, summing to 3.7 min.", "r²SCAN relaxation, 7 runs (spin-polarised): from 18 s (8 atoms, 432 k-points, 6 steps) to 48 s (16 atoms, 180 k-points, 7 steps) on 16 vCPUs, summing to 3.5 min.", "r²SCAN relaxation, with its SCF unconverged (16 atoms, 240 k-points, spin-polarised): 6.9 min on 16 vCPUs (Intel Xeon).", "r²SCAN relaxation (16 atoms, 240 k-points, spin-polarised, 7 steps): 27 min on 16 vCPUs (Intel Xeon).", "r²SCAN single point with band energies (8 atoms, 1,156 k-points, bands at 174 k-points, spin-polarised): 21 s on 16 vCPUs (Intel Xeon).", "Together these used 12 vCPU-hours."]}}